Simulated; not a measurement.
{"formula": "La2Pt4GeSi3", "space_group": "P-4m2", "property": "optical response and colour of a metal", "method": {"name": "r²SCAN", "program": "dft", "known_error": "In our tests on 21 metals, its reflectance near 633 nm missed the measured one by 4 percentage points in the median, but by 19 to 28 in copper, TiN and AuAl₂, and in an earlier test by 38 in VN."}, "notes": ["The spectrum is that of independent particles, without local fields or spin–orbit coupling. The free electrons' damping isn't calculated, but taken as 0.1 eV. The transitions between bands are smeared by 0.1 eV, and their lifetimes, which would smooth peaks and dips, are left out.", "A reflectance is a flat surface's at normal incidence, and the colour is that of its mirror reflection in daylight. They and ε are means over polarisations. The film is free-standing and has that mean ε, and the sunlight is AM1.5G. The sphere is far smaller than the wavelength, and a value for a range is a mean over photon energy.", "r²SCAN misplaces the f levels of La, so the transitions from or to them are unreliable.", "The lowest plasmon is taken as the first energy at which ε₁ rises through zero with an ε₂ under 2, or under 5 if that zero is sharp. The strongest peak of energy loss can lie far higher. Over 8 eV ε₁ often grazes zero, so the plasmon can be many eV wide, and another zero could have counted. Its energy hasn't been tested against measurement."], "values": {"unscreened_plasma_energy_of_free_electrons_eV": 4.54, "least_unscreened_plasma_energy_over_polarisations_eV": 2.14, "polarisation_of_plasmon_and_onset": "across c", "lowest_plasmon_eV": 15.87, "interband_onset_eV": null, "reflectance_percent": {"450 nm": 42, "550 nm": 42, "633 nm": 53, "650 nm": 53}, "permittivity_at_633_nm": {"ε1": -3.1, "ε2": 13}, "interband_ε2": {"0.5 eV": 48, "0.75 eV": 37, "1 eV": 32, "1.25 eV": 24, "1.5 eV": 18, "2 eV": 12, "3 eV": 9.8, "5 eV": 8.5}, "plasmonic_quality_−ε1/ε2_at_633_nm": 0.24, "colour_CIELAB": {"L*": 72, "a*": 8, "b*": 3, "C*": 9}, "sunlight_absorbed_by_an_opaque_piece_percent": 43, "daylight_through_a_10_nm_film_percent": 39, "width_of_hyperbolic_range_eV": 0.0, "absorption_of_a_small_sphere_in_water_um2_per_um3": {"400 to 700 nm": 21, "700 to 1350 nm": 6.8}, "mean_interband_ε2_from_800_to_2500_nm": 31}, "structure": {"cell": {"a": 4.344, "c": 9.84}, "sites": [["La", "2g", 0, 0.5, 0.2553], ["Pt", "1a", 0, 0, 0], ["Pt", "1b", 0.5, 0.5, 0], ["Pt", "2g", 0, 0.5, 0.6245], ["Ge", "1c", 0.5, 0.5, 0.5], ["Si", "1d", 0, 0, 0.5], ["Si", "2g", 0, 0.5, 0.8739]], "relaxed_in": "r²SCAN", "starting_structure": "a calculated one from the Alexandria database"}, "ground_state": {"method": "r²SCAN", "program": "dft", "energy_above_hull_meV_per_atom": 7, "magnetic_order": "none"}, "notes_on_the_results": {"notes": ["The free electrons' plasma energy is 4.54 eV (5.3 across c and 2.1 along c). The plasmon is given for light polarised across c, where the crystal conducts best. That polarisation's ε₁ first rises through zero at 2.26 eV, but with an ε₂ of 11 that is too damped to count as a plasmon. The lowest zero that is sharp, or has little loss, is the plasmon at 15.87 eV.", "Up to 8 eV, the mean ε₂ of the transitions between bands has a local peak of 10 at 4.3 eV. For light polarised across c, the ε₂ of the transitions between bands is already over 1 at 0.3 eV, the lowest energy that is looked at, so no onset is given. A clear window, in which it stays under 1 just above the plasmon, is looked for only where the plasmon lies under 5 eV.", "At 633 nm, depending on the polarisation, it reflects 51% across c and 55% along c, a contrast of 4 points.", "Between 0.5 and 5 eV, a small sphere of it in water absorbs with its most prominent peak at 3.16 eV, where its cross-section for each volume is 32 μm² per μm³ and ε is −0.64 + 8.2i for the polarisation that absorbs most. By 5 eV that cross-section has risen further, to 49. The sphere's plasmon needs ε₁ near −3.5 and a small ε₂.", "From 5.82 eV to 6.95 eV, ε₁ is negative for one polarisation and positive for another, and that is the widest of several such stretches. But to count as hyperbolic it has to be larger in size than ε₂ in both, and no such range is 0.05 eV wide. Within that stretch it comes nearest at 6.52 eV, where ε is 2.1 + 8.5i across c and −1.4 + 7.0i along c."]}, "run_times": {"this_property": ["r²SCAN single point with independent-particle optics (10 atoms, 294 k-points, 147-point k-mesh for the optics, 162 bands, k·p interpolation between the k-points): 1.8 min on 4 vCPUs (AMD EPYC)."]}}